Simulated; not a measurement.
{"material": "amorphous SiO₂/largely crystalline HfO₂ with an oxide layer of 75% W and 25% Pb", "family": "dipole layers between amorphous silica and largely crystalline hafnia", "design": {"dopant": "Pb", "codopant": "W", "share": 75}, "added_cations_1e14_per_cm2": {"Pb": 1.81, "W": 5.44}, "method": "Learned potentials made this structure. NEP89 quenched the two films, and PET-MAD relaxed them, and then, with every mass set to 25 u, melted the middle of the stack at 5000 K, held it at 3200 K for 4.5 ps, cooled it to 1400 K in 9 ps and then to 100 K, and relaxed it. r²SCAN at 500 eV (PAW, Γ point, dipole correction) then relaxed it for up to 12 steps, towards 0.12 eV/Å. Atoms tagged 0 stayed where the potentials put them, and those tagged 2 moved as one body. The undoped stacks' and crystalline oxides' values were calculated beforehand in the DFT code, with the same PAW files. A threshold shift is the vacuum step of a blank, which is the same stack with a layer of HfO₂, less this stack's.", "check_against_measurements": "This method missed its check: for six elements, differences between mean shifts were 0.32 V off, where 0.25 was allowed and predicting no change gives 0.44. That supports a large change's direction, and not its size. The other quantities are unchecked. No measured shift was compared for Pb. No measured shift was compared for W.", "limits": "There is no silicon channel, gate metal or fixed charge, and the layer was put at the interface by hand. The potentials have no explicit long-range electrostatics. PET-MAD's energies favour large dipoles more than r²SCAN's do, so it probably exaggerates differences between layers. The slab's free faces can set its gap. The melt's height is fixed by an assumed volume for each oxide, which the added thickness mostly repeats.", "note": "This is one small glass. Its step scatters from glass to glass by 0.6 to 1.2 V, depending on the layer, so only the mean of many is a prediction. A state's shares are as the DFT code divides it among the atoms, and another division would give other shares.", "zero_of_the_shifts": "The blank only adds HfO₂ to HfO₂, which should shift nothing, yet its vacuum step lies 0.26 ± 0.05 V from that of the stack with no layer, for an unknown cause. So the zero of these shifts is unsure by about that much, and those from the blank were mostly more negative than the measured ones.", "threshold_shift_of_all_cells_V": {"mean": -0.523, "standard_error": 0.065, "cells": 128, "mean_from_the_stack_with_no_layer": -0.258}, "r2SCAN": {"vacuum_step_hafnia_less_silica_eV": -0.182, "slab_gap_eV": 2.743, "highest_filled_state_shares": {"Si": 0.0, "O": 0.79, "Hf": 0.04, "W": 0.0, "Pb": 0.16}, "lowest_empty_state_shares": {"Si": 0.0, "O": 0.39, "Hf": 0.02, "W": 0.59, "Pb": 0.01}, "threshold_shift_V": -1.839, "largest_force_left_eV_per_angstrom": 0.079, "dopants": {"Pb": {"effective_coordination_number": 3.68, "oxygen_bond_angstrom": 2.33, "share_of_its_oxygens_on_Si": 0.0, "share_of_its_oxygens_on_Hf": 0.57}, "W": {"effective_coordination_number": 4.32, "oxygen_bond_angstrom": 1.82, "share_of_its_oxygens_on_Si": 0.08, "share_of_its_oxygens_on_Hf": 0.5}}, "Si_O_Si_bridges": 47, "oxygens_on_one_Si": 2, "O_O_bonds": 0}, "structure_from_the_learned_potentials": {"cell_angstrom": [10.5, 10.5, 30.0], "elements": "Si O O Si O O Si O O O O O O O O O O O Si Si O Si O O O O Si Si O O Si O O Si Si O Si O Si Si O O O O Si Si O O O O O O O Si Si O O O Si Si Si O O Si O O O Si O O O Si O Hf Hf O Hf O O O Hf O O Hf O O O O O O Hf Hf Hf O O O O Hf O Hf Hf O O Hf Hf O O Hf O Hf Hf O Hf O Hf O Hf O O O O O Hf O O Hf O O O Hf O O O O O O O O O O O Hf O Hf W W O O O O O O W O O W O Pb O O O W O O O O O O O W O Pb", "tags": "1101100101110010011011110110010001000101000001111001001000110110100010101112221221122122211212112222111212211222211211112211221211212112212211121111111111111111111111111111", "positions_angstrom": [[4.473, 9.79, 11.23], [3.573, 6.782, 9.478], [6.627, 9.704, 5.18], [10.028, 0.794, 10.87], [7.606, 6.197, 12.082], [6.718, 4.893, 7.374], [4.509, 2.993, 8.087], [5.895, 2.894, 8.913], [7.6, 8.615, 7.471], [0.763, 0.783, 11.932], [5.122, 5.831, 11.336], [7.399, 9.662, 9.798], [5.556, 5.339, 5.036], [1.045, 4.351, 5.697], [4.359, 9.818, 9.622], [8.348, 3.036, 8.037], [1.243, 9.675, 5.31], [7.322, 4.718, 9.999], [0.931, 6.236, 10.904], [0.204, 8.68, 6.087], [4.086, 8.274, 11.652], [7.544, 9.873, 11.389], [3.447, 0.464, 11.686], [1.031, 7.533, 9.9], [4.457, 6.346, 7.156], [8.542, 0.666, 11.568], [3.797, 6.769, 11.078], [7.862, 9.688, 6.256], [9.864, 2.401, 6.0], [2.386, 6.189, 11.665], [4.021, 10.445, 8.196], [7.293, 3.114, 5.588], [2.915, 6.08, 5.063], [0.84, 3.217, 9.673], [3.371, 5.82, 8.219], [4.822, 3.277, 6.507], [7.117, 3.914, 8.617], [10.095, 2.243, 10.128], [1.555, 5.878, 5.953], [6.657, 5.981, 10.789], [3.652, 4.265, 8.636], [3.831, 10.454, 5.076], [1.917, 5.953, 7.534], [3.85, 1.557, 8.286], [6.113, 4.17, 6.035], [2.202, 1.513, 11.756], [6.602, 7.198, 9.694], [10.205, 6.588, 11.897], [5.98, 10.153, 11.848], [1.891, 1.73, 5.929], [5.171, 9.845, 7.214], [2.111, 2.531, 10.489], [8.015, 0.734, 6.745], [0.844, 2.901, 6.433], [8.831, 7.159, 12.563], [9.223, 9.119, 5.578], [2.683, 10.059, 7.361], [0.941, 3.118, 8.047], [10.474, 8.547, 9.219], [7.616, 8.264, 9.021], [2.395, 0.167, 5.874], [9.105, 7.183, 14.139], [8.315, 8.647, 12.103], [8.362, 2.306, 6.566], [10.304, 9.991, 9.949], [4.749, 7.971, 5.157], [0.517, 7.113, 5.695], [4.431, 6.442, 5.542], [9.098, 7.696, 9.333], [0.293, 8.938, 7.694], [0.69, 4.776, 10.165], [5.069, 9.499, 5.615], [7.943, 1.734, 19.95], [6.213, 2.223, 20.817], [9.299, 0.298, 19.235], [3.651, 9.109, 23.144], [4.768, 7.361, 23.433], [6.133, 0.358, 24.906], [10.35, 9.022, 19.407], [3.649, 5.614, 23.145], [4.766, 0.36, 23.43], [9.784, 5.582, 19.48], [7.973, 0.46, 14.638], [7.432, 9.103, 24.534], [3.651, 2.112, 23.143], [10.232, 7.338, 21.317], [8.901, 5.607, 23.145], [6.177, 2.104, 22.947], [8.576, 0.354, 24.956], [2.229, 2.461, 18.829], [8.956, 7.522, 19.697], [2.183, 9.108, 24.538], [0.954, 5.595, 20.79], [3.327, 3.862, 24.957], [10.248, 3.815, 21.305], [2.528, 8.902, 19.232], [8.576, 3.852, 24.955], [4.766, 3.862, 23.431], [8.58, 7.356, 24.962], [7.428, 2.103, 24.532], [3.512, 7.252, 19.634], [8.133, 0.404, 17.382], [4.891, 5.615, 19.367], [2.18, 2.11, 24.533], [3.693, 3.891, 19.477], [0.884, 3.86, 24.907], [8.902, 9.103, 23.144], [1.257, 9.162, 20.821], [4.964, 3.921, 21.301], [10.02, 7.355, 23.436], [10.016, 3.855, 23.432], [0.931, 9.098, 22.954], [7.431, 5.604, 24.534], [5.261, 8.418, 19.047], [6.245, 8.962, 20.817], [3.332, 7.362, 24.964], [1.239, 2.113, 20.841], [7.513, 7.291, 21.185], [0.093, 0.465, 17.556], [5.452, 0.31, 21.211], [6.179, 9.102, 22.95], [6.139, 7.356, 24.907], [0.688, 2.445, 17.354], [2.198, 7.258, 21.151], [6.134, 3.858, 24.905], [2.18, 5.61, 24.537], [3.135, 5.488, 15.066], [0.927, 2.104, 22.949], [7.478, 4.048, 21.008], [8.922, 3.659, 19.654], [6.178, 5.605, 22.949], [10.304, 0.38, 21.223], [0.928, 5.604, 22.951], [3.807, 4.241, 17.371], [4.907, 2.285, 19.338], [3.326, 0.361, 24.956], [8.9, 2.103, 23.141], [4.902, 1.635, 14.729], [0.889, 7.355, 24.912], [0.885, 0.36, 24.906], [10.36, 2.192, 19.326], [6.303, 5.664, 20.835], [3.911, 6.983, 17.358], [10.016, 0.354, 23.432], [7.768, 4.359, 16.79], [3.152, 1.37, 14.658], [0.987, 6.921, 16.219], [8.977, 5.604, 16.08], [6.436, 8.326, 16.563], [2.364, 0.464, 20.744], [7.145, 4.003, 18.448], [9.162, 7.738, 17.524], [9.807, 7.316, 15.945], [2.231, 5.687, 19.06], [9.326, 3.486, 17.517], [2.677, 5.447, 16.704], [2.274, 3.906, 20.974], [3.547, 0.428, 18.641], [7.182, 6.642, 18.825], [2.479, 2.296, 13.169], [4.91, 7.362, 21.312], [9.208, 0.344, 15.951], [7.867, 9.403, 19.766], [1.237, 4.336, 16.727], [10.132, 1.834, 15.522], [2.376, 1.815, 16.199], [6.343, 5.621, 16.572], [9.94, 9.204, 15.504], [7.29, 3.179, 15.597], [5.833, 7.133, 17.609], [2.891, 10.198, 14.445], [6.848, 2.098, 13.648]]}, "structure_after_r2SCAN": {"cell_angstrom": [10.5, 10.5, 30.0], "elements": "Si O O Si O O Si O O O O O O O O O O O Si Si O Si O O O O Si Si O O Si O O Si Si O Si O Si Si O O O O Si Si O O O O O O O Si Si O O O Si Si Si O O Si O O O Si O O O Si O Hf Hf O Hf O O O Hf O O Hf O O O O O O Hf Hf Hf O O O O Hf O Hf Hf O O Hf Hf O O Hf O Hf Hf O Hf O Hf O Hf O O O O O Hf O O Hf O O O Hf O O O O O O O O O O O Hf O Hf W W O O O O O O W O O W O Pb O O O W O O O O O O O W O Pb", "tags": "1101100101110010011011110110010001000101000001111001001000110110100010101112221221122122211212112222111212211222211211112211221211212112212211121111111111111111111111111111", "positions_angstrom": [[4.423, 9.797, 11.24], [3.547, 6.791, 9.47], [6.627, 9.704, 5.18], [9.99, 0.82, 10.866], [7.564, 6.245, 12.06], [6.718, 4.893, 7.374], [4.509, 2.993, 8.087], [5.897, 2.892, 8.907], [7.6, 8.615, 7.471], [0.708, 0.8, 11.94], [5.091, 5.841, 11.306], [7.344, 9.71, 9.768], [5.556, 5.339, 5.036], [1.045, 4.351, 5.697], [4.315, 9.829, 9.628], [8.348, 3.036, 8.037], [1.243, 9.675, 5.31], [7.299, 4.744, 9.984], [0.896, 6.249, 10.902], [0.204, 8.68, 6.087], [4.037, 8.279, 11.648], [7.496, 9.926, 11.365], [3.39, 0.452, 11.727], [1.009, 7.551, 9.901], [4.457, 6.346, 7.156], [8.496, 0.711, 11.53], [3.76, 6.775, 11.075], [7.862, 9.688, 6.256], [9.864, 2.401, 6.0], [2.353, 6.192, 11.655], [4.021, 10.445, 8.196], [7.293, 3.114, 5.588], [2.915, 6.08, 5.063], [0.833, 3.225, 9.679], [3.371, 5.82, 8.219], [4.822, 3.277, 6.507], [7.117, 3.914, 8.617], [10.079, 2.26, 10.108], [1.555, 5.878, 5.953], [6.627, 6.007, 10.771], [3.652, 4.265, 8.636], [3.831, 10.454, 5.076], [1.917, 5.953, 7.534], [3.85, 1.557, 8.286], [6.113, 4.17, 6.035], [2.155, 1.518, 11.794], [6.572, 7.222, 9.675], [10.155, 6.601, 11.872], [5.93, 10.163, 11.833], [1.891, 1.73, 5.929], [5.171, 9.845, 7.214], [2.09, 2.538, 10.517], [8.015, 0.734, 6.745], [0.844, 2.901, 6.433], [8.79, 7.209, 12.53], [9.223, 9.119, 5.578], [2.683, 10.059, 7.361], [0.941, 3.118, 8.047], [10.459, 8.573, 9.226], [7.592, 8.299, 9.031], [2.395, 0.167, 5.874], [9.043, 7.29, 14.096], [8.285, 8.686, 12.027], [8.362, 2.306, 6.566], [10.29, 10.025, 9.931], [4.749, 7.971, 5.157], [0.517, 7.113, 5.695], [4.431, 6.442, 5.542], [9.074, 7.74, 9.348], [0.293, 8.938, 7.694], [0.679, 4.79, 10.147], [5.069, 9.499, 5.615], [7.38, 1.956, 19.948], [5.658, 2.439, 20.84], [8.733, 0.512, 19.265], [3.052, 9.322, 23.167], [4.17, 7.573, 23.456], [5.535, 0.57, 24.928], [9.786, 9.242, 19.434], [3.051, 5.827, 23.167], [4.167, 0.572, 23.453], [9.237, 5.794, 19.52], [7.596, 0.56, 14.642], [6.833, 9.316, 24.556], [3.052, 2.324, 23.165], [9.661, 7.562, 21.339], [8.303, 5.819, 23.168], [5.579, 2.316, 22.97], [7.977, 0.566, 24.978], [1.693, 2.652, 18.87], [8.405, 7.738, 19.721], [1.584, 9.32, 24.56], [0.398, 5.792, 20.825], [2.728, 4.074, 24.98], [9.662, 4.008, 21.323], [1.972, 9.104, 19.265], [7.977, 4.065, 24.977], [4.167, 4.075, 23.453], [7.982, 7.568, 24.984], [6.83, 2.316, 24.554], [2.943, 7.449, 19.643], [7.643, 0.564, 17.371], [4.354, 5.824, 19.379], [1.582, 2.323, 24.556], [3.128, 4.107, 19.521], [0.286, 4.073, 24.929], [8.304, 9.316, 23.167], [0.688, 9.358, 20.854], [4.383, 4.137, 21.328], [9.421, 7.568, 23.459], [9.417, 4.068, 23.454], [0.333, 9.311, 22.976], [6.832, 5.817, 24.556], [4.714, 8.594, 19.043], [5.668, 9.17, 20.831], [2.734, 7.575, 24.986], [0.656, 2.316, 20.877], [6.93, 7.5, 21.181], [-0.406, 0.658, 17.596], [4.878, 0.52, 21.199], [5.58, 9.314, 22.972], [5.54, 7.568, 24.93], [0.186, 2.664, 17.372], [1.631, 7.46, 21.174], [5.536, 4.071, 24.928], [1.582, 5.823, 24.559], [2.747, 5.536, 15.019], [0.329, 2.316, 22.972], [6.902, 4.265, 20.987], [8.373, 3.874, 19.652], [5.58, 5.818, 22.971], [9.712, 0.604, 21.238], [0.33, 5.817, 22.974], [3.33, 4.406, 17.407], [4.387, 2.536, 19.347], [2.728, 0.574, 24.978], [8.302, 2.315, 23.164], [4.53, 1.475, 15.035], [0.29, 7.567, 24.935], [0.286, 0.572, 24.929], [9.805, 2.408, 19.325], [5.724, 5.871, 20.878], [3.383, 7.134, 17.329], [9.418, 0.567, 23.454], [7.265, 4.575, 16.764], [2.773, 1.378, 14.803], [0.628, 7.061, 16.292], [8.483, 5.823, 16.033], [5.904, 8.514, 16.551], [1.784, 0.663, 20.808], [6.637, 4.239, 18.413], [8.768, 7.863, 17.556], [9.45, 7.466, 15.988], [1.696, 5.85, 19.123], [8.836, 3.736, 17.508], [2.243, 5.584, 16.641], [1.699, 4.095, 21.03], [3.059, 0.634, 18.733], [6.663, 6.857, 18.797], [2.397, 2.306, 13.205], [4.323, 7.582, 21.326], [8.802, 0.499, 16.004], [7.298, 9.618, 19.784], [0.779, 4.494, 16.683], [9.696, 2.002, 15.543], [1.898, 1.949, 16.241], [5.838, 5.823, 16.535], [9.545, 9.348, 15.565], [6.81, 3.358, 15.586], [5.311, 7.324, 17.608], [2.377, 10.237, 14.573], [6.315, 2.103, 13.785]]}, "run_times": ["melt and quench of 2 cells with the learned potential PET-MAD, 64 runs (172 atoms): 2,232 to 5,396 s each on 4 vCPUs (AMD EPYC, Intel Xeon).", "r²SCAN relaxation, 128 runs (172 atoms): 120 to 1,000 s each on 16 vCPUs (AMD EPYC, Intel Xeon).", "HSE06 single point, 4 runs (172 atoms): 479 to 562 s each on 16 vCPUs (AMD EPYC)."]}